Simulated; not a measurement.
{"formula": "TaMnRuSn", "space_group": "F-43m", "property": "piezoelectric response", "method": {"name": "r²SCAN, from the Berry phases and stresses of strained cells, the Born charges and the vibrations at Γ, at 0 K", "program": "dft", "known_error": "In our tests of r²SCAN on three crystals like wurtzite, d₃₃ was 2 to 20% from the measured one, and a soft crystal's coefficients, or those whose electrons' and atoms' parts largely cancel, can be much further off."}, "notes": ["The coefficients are the independent ones of one domain, in Voigt's notation, with x along a and y in the plane of a and b. e is for a held strain, and d for a free crystal. Both change sign in the inverted crystal.", "The values leave out spin–orbit coupling.", "The remaining notes are on the crystal's structure and ground state.", "In an intermetallic compound, boride, carbide or silicide of a transition metal, the gap in r²SCAN can be too wide as well as too narrow."], "caution": "Some of these results are doubtful; see the notes after them.", "values": {"largest_longitudinal_e_C_per_m2": 0.58, "largest_longitudinal_d_pC_per_N": 2.2, "largest_shear_d_pC_per_N": 3.9, "size_of_hydrostatic_d_pC_per_N": 0.0, "largest_longitudinal_g_mV_m_per_N": 4.2, "largest_thickness_coupling_k2_percent": 0.2, "largest_shear_thickness_coupling_k2_percent": 0.4, "largest_clamped_film_e31f_C_per_m2": 0.55, "largest_harvesting_figure_GPa": 0.58, "e_C_per_m2": {"e14": -0.5}, "d_pC_per_N": {"d14": -3.9}, "elastic_constants_GPa": {"C11": 397, "C12": 156, "C44": 129}}, "structure": {"cell": {"a": 6.237}, "sites": [["Ta", "4a", 0, 0, 0], ["Mn", "4c", 0.25, 0.25, 0.25], ["Ru", "4d", 0.75, 0.75, 0.75], ["Sn", "4b", 0.5, 0.5, 0.5]], "relaxed_in": "r²SCAN", "starting_structure": "a calculated one from the Open Quantum Materials Database"}, "ground_state": {"method": "r²SCAN", "program": "dft", "energy_above_hull_meV_per_atom": 93, "magnetic_order": "none"}, "notes_on_the_results": {"notes": ["Those differ slightly, which adds to the error of any difference between the runs, and can by itself fail a check.", "The longitudinal e is largest in size along [111], at −0.58 C/m². Of that, −0.26 comes from the electrons with the atoms held, and −0.32 from the atoms' shifts, to which the vibration at 151 cm⁻¹ (60% Ta, 19% Sn and 13% Ru, by kinetic energy) gives −0.84.", "A plate's most nearly longitudinal thickness vibration has a coupling k² of up to 0.2%, with the plate's normal along [111]. Along it, the static permittivity with the cell held is 59.2, and the stiffness against stretching is 408 GPa. A shear thickness vibration's k² is up to 0.4%, with the normal along [110]. Its motion is along (x, y, z) = (0.00, 0.00, 1.00), with an e of 0.50 C/m² in size and a stiffness at zero field of 129 GPa. The static permittivity along that normal is 59.2.", "In a film that its substrate holds in the plane, the transverse coefficient e₃₁,f, which is the charge on its faces for a stretch in the plane, is up to 0.55 C/m² in size, with the film's normal along (x, y, z) = (0.44, 0.44, 0.79). With that normal, e₃₁,f is +0.55 C/m² for a stretch along (x, y, z) = (0.71, −0.71, 0.00), against +0.22 for one across that. Of the +0.55, +0.25 comes from the electrons with the atoms held, and +0.30 from the atoms' shifts, to which the vibration at 151 cm⁻¹ (60% Ta, 19% Sn and 13% Ru, by kinetic energy) gives +0.80. The harvesting figure e₃₁,f²/ε is up to 0.58 GPa, with the normal along (x, y, z) = (0.44, 0.44, 0.79), where the film's relative permittivity is 59.3.", "In size, the largest longitudinal d is 2.2 pC/N, along [111]. The largest voltage coefficient g of a plate with electrodes on its faces, which is d over the free crystal's permittivity, both along its normal, is 4.2 mV m/N, along [111]. The largest shear coefficient of any cut is 3.9 pC/N in size, with the field along [001], and the shear in the plane normal to the field. The crystal isn't polar, so an equal pressure on all sides gives no polarisation."]}, "run_times": {"this_property": ["r²SCAN DFPT Γ-point phonons, permittivity and Born charges with their ground state (4 atoms, 9×9×9 k-mesh, further k-points of its own for the field's response): 59 s on 4 vCPUs (Intel Xeon).", "r²SCAN single point with Berry-phase polarisation (4 atoms, 10×10×10 k-mesh): 9 s on 4 vCPUs (AMD EPYC).", "r²SCAN single point with Berry-phase polarisation, 2 runs (4 atoms, 10×10×10 k-mesh): 22 to 82 s each on 4 vCPUs.", "Together these used 11 vCPU-minutes."]}}